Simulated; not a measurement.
{"formula": "SmNi4Si", "space_group": "Cmmm", "property": "Bader charges", "method": {"name": "r²SCAN, with Bader's analysis of the density", "program": "our DFT code", "known_error": "In our tests on ten compounds of lanthanides with 4f in the core, our DFT code's charge on the lanthanide was 0.03 to 0.08 e higher than VASP's, and no other element's differed by more."}, "notes": ["A Bader charge is not an oxidation state: in a salt it's usually smaller, and in an alloy it also counts how the atoms share the space.", "Our own script averages the atoms' charges, and gives any maximum of the density on a bond between two like atoms of a non-metal or metalloid to those atoms.", "Electrons between the atoms, as in an electride, count as an atom's unless the density has a maximum there.", "The remaining notes are on the crystal's structure and ground state.", "Sm is calculated as trivalent, with its 4f electrons held in the core, so their moment and levels are left out. Its PAW file is pslibrary's, regenerated with an added f projector that was set by agreement with VASP."], "values": {"mean_charges_e": {"Sm": 1.54, "Ni": -0.4, "Si": 0.05}, "mean_basin_volumes_Å3": {"Sm": 16.5, "Ni": 12.9, "Si": 13.4}}, "structure": {"cell": {"a": 5.086, "b": 8.167, "c": 3.922}, "sites": [["Sm", "2a", 0, 0, 0], ["Ni", "4f", 0.25, 0.25, 0.5], ["Ni", "4i", 0, 0.342, 0], ["Si", "2c", 0.5, 0, 0.5]], "relaxed_in": "r²SCAN", "starting_structure": "a calculated one from the Materials Project"}, "ground_state": {"method": "r²SCAN", "program": "our DFT code", "energy_above_hull_meV_per_atom": 0, "magnetic_order_without_4f_moments": "none"}, "run_times": {"this_property": ["Our DFT code, r²SCAN single point with Bader charges (6 atoms, 1,100 k-points): 36 s on 4 vCPUs (AMD EPYC)."]}}